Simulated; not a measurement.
{"material": "amorphous Si₇₉B₁₁Li₁₀ oxide", "nominal_atomic_percent": {"B": 3.94, "Li": 3.58, "O": 64.22, "Si": 28.26}, "how_its_cells_were_made": "The learned potential PET-MAD-S 1.6 cooled 6 melts of about 100 atoms (starting temperature 4400 to 4500 K) at 120 K/ps, with its pressure corrected to DFT's, to 45% of their starting temperature, and then to 300 K in a few ps. VASP, in r²SCAN+rVV10 without spin, then relaxed each glass's atoms and volume at 0 K. Springs kept the hot anions from pairing. So fast a quench leaves more disorder than a real glass has, and the composition may really crystallise or unmix.", "cell": "Number 3 of 6. One cell's values scatter about the glass's.", "atoms_in_the_cell": {"B": 4, "Li": 4, "O": 66, "Si": 29}, "structure": {"method": "A learned potential's quench, last relaxed in r²SCAN+rVV10 by our DFT code.", "cubic_cell_side_angstrom": 11.312, "positions_angstrom": {"B": [[7.37, 7.72, 4.19], [3.02, 2.42, 1.82], [1.04, 1.18, 5.01], [6.69, 6.63, 0.47]], "Li": [[5.87, 7.99, 2.34], [7.49, 3.88, 6.41], [6.8, 4.22, 11.22], [7.36, 2.63, 3.84]], "O": [[4.5, 5.05, 4.31], [5.96, 7.22, 4.0], [9.15, 5.1, 9.16], [5.4, 3.24, 10.17], [9.99, 2.79, 1.04], [11.14, 6.46, 7.28], [4.09, 0.93, 9.97], [6.98, 6.18, 10.43], [3.17, 8.05, 0.64], [3.15, 5.89, 2.18], [2.5, 0.26, 7.99], [11.16, 0.84, 4.41], [1.5, 8.43, 5.35], [10.94, 4.47, 5.55], [6.77, 0.77, 7.23], [1.96, 1.55, 1.76], [1.68, 5.31, 8.71], [1.86, 4.97, 4.3], [10.34, 9.77, 9.95], [3.1, 5.66, 10.88], [7.38, 8.97, 3.48], [6.19, 5.88, 6.22], [5.28, 6.59, 0.82], [2.82, 3.27, 9.92], [10.15, 2.81, 9.58], [7.74, 7.14, 8.12], [7.68, 7.93, 5.58], [1.87, 0.2, 5.47], [8.26, 6.71, 3.57], [0.02, 8.25, 0.51], [1.37, 2.5, 5.15], [0.53, 7.62, 9.46], [5.27, 9.58, 0.08], [0.43, 10.73, 1.45], [8.8, 5.62, 6.26], [7.04, 4.2, 8.4], [8.56, 3.97, 3.03], [4.36, 5.02, 8.63], [10.64, 7.04, 4.84], [1.6, 0.49, 10.6], [9.31, 7.4, 10.26], [8.0, 2.95, 10.49], [0.47, 8.61, 3.04], [9.18, 0.55, 6.05], [3.15, 3.29, 2.85], [6.45, 2.56, 5.37], [3.06, 10.58, 1.1], [8.65, 2.62, 7.59], [7.17, 7.98, 0.79], [3.13, 9.8, 9.9], [3.9, 7.23, 5.62], [7.24, 10.53, 1.5], [11.3, 3.5, 3.14], [8.81, 11.26, 3.59], [4.4, 0.78, 6.06], [2.3, 7.58, 7.63], [5.0, 2.73, 7.59], [9.94, 5.44, 1.81], [10.43, 9.68, 5.05], [9.35, 0.64, 11.07], [7.71, 9.96, 10.32], [3.49, 9.68, 6.46], [4.0, 2.44, 0.86], [9.53, 9.39, 1.94], [7.29, 5.58, 1.34], [8.93, 0.14, 8.55]], "Si": [[10.04, 3.85, 2.22], [2.98, 4.84, 9.51], [0.72, 3.85, 4.54], [3.2, 4.81, 3.39], [5.67, 1.72, 6.47], [8.37, 1.02, 7.35], [5.5, 3.85, 8.63], [3.69, 6.52, 0.78], [2.81, 8.23, 6.26], [10.38, 5.92, 5.97], [3.1, 11.25, 6.5], [3.67, 9.47, 0.09], [7.59, 6.7, 6.58], [8.43, 5.6, 2.47], [1.08, 6.73, 8.25], [9.08, 10.77, 9.98], [8.25, 10.03, 2.67], [6.87, 9.5, 0.29], [8.66, 3.54, 9.0], [1.73, 0.19, 0.9], [9.46, 2.25, 10.92], [2.79, 0.04, 9.55], [0.09, 8.44, 4.59], [9.91, 11.2, 4.8], [8.28, 6.43, 9.49], [10.68, 8.23, 10.36], [11.12, 9.26, 1.74], [5.12, 6.35, 5.06], [4.05, 2.43, 10.57]]}}, "density": {"method": "The volume that VASP's r²SCAN+rVV10 gave after the learned potential's quench.", "known_error": "It was 4% from the measured density (root mean square) in 45 oxide glasses and dense films.", "g_per_cm3": 2.23}, "thermal_conductivity": {"method": "Calculated by the harmonic theory of Allen and Feldman, in r²SCAN+rVV10 without spin, by our plane-wave PAW DFT code. That relaxed the cell's atoms again at its volume, to 0.003 eV/Å, and found its force constants by perturbation theory, at 500 eV and Γ. They were interpolated to 4×4×4 wavevectors, with the long-ranged forces of the Born charges. A mode's diffusivity sums its couplings to the others by the heat flux, and we gave that sum's delta function a Gaussian's standard deviation of 1.5 meV, which is four spacings of the lower half of the modes. The modes have Bose–Einstein statistics, and the structure is frozen at every temperature. Anharmonicity, the long free paths of sound waves, any electrons' heat and a film's interfaces are left out.", "known_error": "It usually reads low, and it failed its check on films. For about 55 bulk oxide glasses at room temperature, it gave a median 0.8 of the measured value, and 0.65 to 1.1 for eight in ten. About a quarter of those were measured as diffusivities, which we multiplied by our own heat capacities. For 19 oxide and nitride films the median was 0.8 too, but that range was 0.5 to 1.6, and it predicted the changes between one laboratory's films no better than assuming none. In–Zn and In–Ga–Zn oxides read 0.45 to 0.75, and no oxide of Hf or Zr could be checked. Other temperatures are nearly unchecked, and the cold values can be much lower still, as Si₃N₄'s was at 100 K.", "at_300_k_w_per_m_k": 0.966, "along_x_y_and_z_at_300_k_w_per_m_k": [0.969, 0.955, 0.973], "by_temperature_w_per_m_k": {"100 K": 0.483, "150 K": 0.671, "200 K": 0.802, "250 K": 0.896, "300 K": 0.966, "400 K": 1.06, "500 K": 1.12, "600 K": 1.16}}, "dielectric_response": {"method": "Perturbation theory in r²SCAN+rVV10 by our DFT code, on a shifted 2×2×2 mesh, with the ions' part from the harmonic modes at Γ. One soft mode can dominate that part in a cell.", "known_error": "These weren't themselves checked against measurements. In 356 oxide cells both constants were a median 2% above those of a method in VASP, whose static constant erred by about 25% against measured oxides. That one was 1.6 to 1.8 times too high for five of nine films with much La or Zr, and only 0.4 to 0.6 of the four highest measured constants, those of Nb₂O₅, SrTa₂O₆, LaLuO₃ and a bismuth borate.", "electronic_dielectric_constant": 2.18, "static_dielectric_constant": 4.24, "mean_born_charges_e": {"B": 2.4, "Li": 1.05, "O": -1.61, "Si": 3.19}}, "run_times": ["r²SCAN+rVV10 relaxation, perturbation theory with a field and Allen–Feldman sums in our DFT code (103 atoms): 398 s on 16 vCPUs (AMD EPYC)."]}